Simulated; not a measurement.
{"material": "amorphous SiO₂/largely crystalline HfO₂ with an oxide layer of 50% Ra and 50% Yb", "family": "dipole layers between amorphous silica and largely crystalline hafnia", "design": {"dopant": "Yb", "codopant": "Ra", "share": 50}, "added_cations_1e14_per_cm2": {"Ra": 3.63, "Yb": 3.63}, "method": "Learned potentials made this structure. NEP89 quenched the two films, and PET-MAD relaxed them, and then, with every mass set to 25 u, melted the middle of the stack at 5000 K, held it at 3200 K for 4.5 ps, cooled it to 1400 K in 9 ps and then to 100 K, and relaxed it. r²SCAN in VASP at 420 eV (PAW, Γ point, dipole correction) then relaxed it for up to 12 steps, towards 0.12 eV/Å. Atoms tagged 0 stayed where the potentials put them, and those tagged 2 moved as one body. A threshold shift is the vacuum step of a blank, which is the same stack with a layer of HfO₂, less this stack's. The learned potential is poor for open 4f shells, so it melted Lu in place of Yb, and only the DFT relaxation tells the two apart. There Yb is trivalent, with its 4f electrons held in the core, so their levels are left out of the gap. Our DFT code has no PAW file of Eu, Gd or Yb with 4f in the core, so VASP calculated these cells. The undoped ones are our DFT code's.", "check_against_measurements": "This method missed its check: for six elements, differences between mean shifts were 0.32 V off, where 0.25 was allowed and predicting no change gives 0.44. That supports a large change's direction, and not its size. The other quantities are unchecked. No measured shift was compared for Ra. No measured shift was compared for Yb.", "limits": "There is no silicon channel, gate metal or fixed charge, and the layer was put at the interface by hand. The potentials have no explicit long-range electrostatics. PET-MAD's energies favour large dipoles more than r²SCAN's do, so it probably exaggerates differences between layers. The slab's free faces can set its gap. The melt's height is fixed by an assumed volume for each oxide, which the added thickness mostly repeats.", "note": "This is one small glass. Its step scatters from glass to glass by 0.6 to 1.2 V, depending on the layer, so only the mean of many is a prediction. A state's shares are of its weight inside VASP's PAW spheres, and another division would give other shares.", "zero_of_the_shifts": "The blank only adds HfO₂ to HfO₂, which should shift nothing, yet its vacuum step lies 0.26 ± 0.05 V from that of the stack with no layer, for an unknown cause. So the zero of these shifts is unsure by about that much, and those from the blank were mostly more negative than the measured ones.", "threshold_shift_of_all_cells_V": {"mean": -0.791, "standard_error": 0.085, "cells": 128, "mean_from_the_stack_with_no_layer": -0.526}, "r2SCAN": {"vacuum_step_hafnia_less_silica_eV": -1.184, "slab_gap_eV": 4.039, "highest_filled_state_shares": {"O": 0.91, "Si": 0.0, "Hf": 0.08, "Yb": 0.01, "Ra": 0.0}, "lowest_empty_state_shares": {"O": 0.16, "Si": 0.0, "Hf": 0.8, "Yb": 0.02, "Ra": 0.03}, "threshold_shift_V": 0.637, "largest_force_left_eV_per_angstrom": 0.812, "dopants": {"Ra": {"effective_coordination_number": 6.07, "oxygen_bond_angstrom": 2.818, "share_of_its_oxygens_on_Si": 0.2, "share_of_its_oxygens_on_Hf": 0.9}, "Yb": {"effective_coordination_number": 4.27, "oxygen_bond_angstrom": 2.151, "share_of_its_oxygens_on_Si": 0.57, "share_of_its_oxygens_on_Hf": 0.36}}, "Si_O_Si_bridges": 42, "oxygens_on_one_Si": 12, "O_O_bonds": 0}, "structure_from_the_learned_potentials": {"cell_angstrom": [10.5, 10.5, 30.0], "elements": "O O Si Si O O O O O Si O O O Si Si Si O O Si O Si O O Si O Si O Si O O O O O O O Si Si O Si O Si Si Si O O O Si Si O Si O O O O Si O O Si O O O O O O Si O O O O O Si O Hf O O O O Hf Hf Hf O O O O O Hf O Hf O Hf O O O O Hf Hf O O Hf O O O Hf Hf Hf O O O O Hf O O Hf O O Hf Hf O O O O O O O O Hf O Hf O O O O Hf O O O Hf Hf O Hf O O Hf O Yb O O O Ra O Ra O O Yb O O Yb Ra O Ra O Yb", "tags": "010111000101001111101011001110110110000000100001010000011011101101010011221212221111212121112222121211121222112221121122122111121112122122211212111111111111111111", "positions_angstrom": [[4.548, 9.423, 6.399], [9.812, 3.343, 9.53], [1.286, 8.733, 9.008], [0.12, 1.955, 9.927], [6.461, 10.494, 14.533], [3.768, 0.319, 10.401], [8.358, 1.677, 8.569], [8.595, 7.397, 7.863], [8.01, 4.345, 7.674], [4.436, 6.679, 10.34], [7.079, 8.586, 5.91], [9.749, 0.76, 10.582], [4.397, 6.359, 8.786], [4.321, 5.8, 7.29], [3.123, 9.527, 11.123], [7.968, 10.443, 13.912], [9.056, 8.731, 10.23], [10.347, 4.527, 12.127], [9.159, 5.587, 11.663], [0.946, 1.65, 8.551], [9.368, 7.394, 9.321], [2.76, 8.645, 8.321], [5.978, 1.422, 9.819], [3.786, 4.199, 11.758], [8.089, 6.135, 5.683], [7.242, 4.876, 6.33], [2.929, 9.803, 12.686], [4.368, 1.691, 9.846], [3.638, 9.069, 16.403], [6.336, 0.711, 5.427], [4.004, 8.16, 10.845], [3.425, 5.609, 11.04], [6.229, 2.314, 7.467], [6.277, 6.634, 13.387], [2.487, 4.002, 12.696], [0.662, 1.818, 6.941], [0.393, 9.435, 6.334], [3.767, 2.085, 8.401], [6.037, 2.273, 5.869], [2.039, 2.406, 6.365], [8.977, 3.139, 8.138], [6.831, 1.205, 8.467], [9.334, 9.872, 11.389], [0.237, 0.528, 6.034], [6.647, 10.227, 7.846], [4.456, 2.57, 5.728], [3.451, 2.866, 6.984], [2.915, 0.077, 16.428], [1.895, 8.942, 5.892], [1.008, 3.413, 12.353], [9.952, 2.892, 6.856], [6.951, 3.549, 5.358], [3.434, 4.455, 7.266], [9.718, 8.455, 5.74], [8.378, 7.651, 6.275], [4.055, 2.939, 10.82], [1.188, 2.404, 11.084], [3.227, 8.516, 6.747], [5.136, 4.433, 12.648], [7.761, 4.783, 12.09], [10.452, 9.656, 12.505], [3.613, 6.975, 6.419], [1.566, 0.122, 15.474], [5.92, 6.255, 10.843], [6.135, 9.835, 6.349], [9.006, 6.014, 10.104], [0.512, 7.299, 9.185], [4.314, 0.888, 16.158], [0.296, 9.447, 7.947], [5.799, 5.492, 6.724], [6.316, 5.525, 12.245], [1.637, 9.396, 10.422], [1.372, 0.16, 23.113], [5.207, 8.914, 22.634], [0.698, 7.308, 20.899], [0.004, 0.164, 24.586], [6.493, 1.742, 18.893], [9.209, 1.91, 24.213], [1.372, 7.16, 23.112], [9.209, 8.908, 24.216], [6.015, 9.203, 18.616], [0.341, 3.71, 16.36], [4.04, 0.409, 20.058], [1.335, 0.685, 20.678], [5.252, 7.163, 24.592], [7.723, 0.109, 19.138], [8.064, 0.16, 24.641], [7.398, 5.056, 20.11], [2.484, 1.91, 22.829], [4.019, 5.292, 20.545], [3.185, 3.06, 17.755], [2.303, 0.303, 17.916], [0.005, 7.163, 24.586], [8.064, 3.661, 24.64], [3.956, 8.909, 24.217], [6.621, 7.16, 23.118], [0.012, 5.32, 18.357], [10.457, 5.416, 22.628], [2.554, 1.744, 19.329], [7.732, 1.91, 22.829], [3.881, 7.394, 20.439], [0.788, 2.707, 18.839], [0.268, 5.269, 20.39], [1.372, 3.66, 23.112], [5.282, 8.818, 20.452], [8.063, 7.159, 24.642], [5.252, 0.162, 24.59], [7.733, 5.411, 22.828], [2.705, 5.966, 16.6], [5.383, 1.838, 20.541], [7.735, 8.91, 22.83], [5.253, 3.662, 24.592], [3.956, 5.41, 24.218], [8.928, 6.388, 20.362], [9.26, 1.379, 18.536], [3.957, 1.909, 24.218], [9.457, 3.452, 17.975], [6.719, 7.451, 20.961], [10.458, 8.915, 22.629], [5.206, 5.415, 22.634], [9.054, 0.106, 20.815], [0.004, 3.662, 24.584], [2.812, 3.661, 24.64], [3.849, 3.163, 20.349], [1.104, 3.59, 21.134], [10.204, 1.808, 20.524], [6.517, 3.571, 21.081], [6.621, 0.159, 23.118], [6.477, 0.043, 20.982], [9.166, 3.738, 20.175], [5.511, 5.396, 19.354], [2.812, 0.16, 24.64], [1.85, 4.504, 17.533], [10.457, 1.915, 22.627], [2.485, 8.911, 22.826], [7.745, 4.616, 18.202], [9.208, 5.41, 24.214], [6.62, 3.661, 23.118], [5.206, 1.916, 22.634], [5.796, 9.774, 16.333], [9.117, 8.866, 19.012], [2.811, 7.16, 24.639], [9.334, 8.358, 20.874], [2.484, 5.411, 22.827], [9.381, 0.641, 16.285], [2.295, 5.371, 19.498], [7.619, 10.374, 17.06], [0.604, 2.529, 13.619], [8.101, 7.072, 17.409], [6.195, 7.951, 15.794], [2.118, 8.061, 18.55], [8.853, 1.275, 14.268], [9.309, 6.894, 12.537], [8.128, 7.312, 14.147], [8.642, 5.575, 15.176], [8.783, 9.306, 14.833], [1.252, 0.39, 13.41], [5.655, 3.211, 16.761], [7.956, 10.064, 12.303], [3.89, 7.198, 14.564], [8.491, 2.656, 16.372], [9.456, 3.642, 14.752]]}, "structure_after_r2SCAN": {"cell_angstrom": [10.5, 10.5, 30.0], "elements": "O O Si Si O O O O O Si O O O Si Si Si O O Si O Si O O Si O Si O Si O O O O O O O Si Si O Si O Si Si Si O O O Si Si O Si O O O O Si O O Si O O O O O O Si O O O O O Si O Hf O O O O Hf Hf Hf O O O O O Hf O Hf O Hf O O O O Hf Hf O O Hf O O O Hf Hf Hf O O O O Hf O O Hf O O Hf Hf O O O O O O O O Hf O Hf O O O O Hf O O O Hf Hf O Hf O O Hf O Yb O O O Ra O Ra O O Yb O O Yb Ra O Ra O Yb", "tags": "010111000101001111101011001110110110000000100001010000011011101101010011221212221111212121112222121211121222112221121122122111121112122122211212111111111111111111", "positions_angstrom": [[4.548, 9.423, 6.399], [9.813, 3.33, 9.528], [1.286, 8.733, 9.008], [0.121, 1.944, 9.942], [6.599, 10.409, 14.561], [3.795, 0.223, 10.293], [8.358, 1.677, 8.569], [8.595, 7.397, 7.863], [8.01, 4.345, 7.674], [4.366, 6.639, 10.358], [7.079, 8.586, 5.91], [9.753, 0.744, 10.59], [4.397, 6.359, 8.786], [4.321, 5.8, 7.29], [3.094, 9.527, 11.129], [8.151, 10.274, 14.026], [9.091, 8.741, 10.255], [10.395, 4.634, 12.009], [9.109, 5.607, 11.689], [0.946, 1.65, 8.551], [9.366, 7.403, 9.335], [2.76, 8.645, 8.321], [5.974, 1.449, 9.809], [3.727, 4.133, 11.743], [8.089, 6.135, 5.683], [7.242, 4.876, 6.33], [2.919, 9.941, 12.66], [4.352, 1.646, 9.841], [3.719, 8.866, 16.384], [6.336, 0.711, 5.427], [3.9, 8.097, 10.891], [3.353, 5.512, 10.969], [6.229, 2.314, 7.467], [6.224, 6.472, 13.444], [2.456, 3.968, 12.736], [0.662, 1.818, 6.941], [0.393, 9.435, 6.334], [3.767, 2.085, 8.401], [6.037, 2.273, 5.869], [2.039, 2.406, 6.365], [8.977, 3.139, 8.138], [6.831, 1.205, 8.467], [9.405, 9.857, 11.433], [0.237, 0.528, 6.034], [6.647, 10.227, 7.846], [4.456, 2.57, 5.728], [3.451, 2.866, 6.984], [3.024, -0.122, 16.531], [1.895, 8.942, 5.892], [0.941, 3.469, 12.366], [9.952, 2.892, 6.856], [6.951, 3.549, 5.358], [3.434, 4.455, 7.266], [9.718, 8.455, 5.74], [8.378, 7.651, 6.275], [3.959, 2.835, 10.853], [1.142, 2.399, 11.14], [3.227, 8.516, 6.747], [5.087, 4.367, 12.597], [7.728, 4.72, 12.02], [10.535, 9.664, 12.542], [3.613, 6.975, 6.419], [1.8, 0.137, 15.482], [5.85, 6.239, 10.874], [6.135, 9.835, 6.349], [8.978, 6.051, 10.128], [0.512, 7.299, 9.185], [4.433, 0.7, 16.378], [0.296, 9.447, 7.947], [5.799, 5.492, 6.724], [6.281, 5.447, 12.229], [1.609, 9.397, 10.421], [1.188, -0.17, 23.322], [5.023, 8.584, 22.842], [0.791, 6.957, 21.134], [-0.181, -0.166, 24.794], [6.343, 1.434, 19.17], [9.025, 1.579, 24.422], [1.187, 6.83, 23.32], [9.025, 8.578, 24.424], [6.317, 8.681, 19.136], [0.15, 3.32, 16.638], [3.931, 0.085, 20.229], [1.163, 0.358, 20.902], [5.068, 6.833, 24.8], [7.503, -0.129, 19.401], [7.88, -0.171, 24.85], [7.188, 4.918, 20.404], [2.3, 1.58, 23.038], [3.869, 5.015, 20.734], [3.019, 2.644, 17.964], [2.3, -0.046, 18.0], [-0.18, 6.833, 24.795], [7.879, 3.33, 24.849], [3.772, 8.578, 24.425], [6.436, 6.83, 23.326], [-0.104, 5.013, 18.574], [10.272, 5.086, 22.837], [2.438, 1.328, 19.458], [7.548, 1.58, 23.038], [3.738, 7.088, 20.5], [0.65, 2.366, 19.084], [0.139, 4.984, 20.596], [1.187, 3.33, 23.321], [5.159, 8.428, 20.714], [7.879, 6.829, 24.851], [5.068, -0.168, 24.799], [7.548, 5.081, 23.037], [2.626, 5.451, 16.743], [5.194, 1.567, 20.788], [7.55, 8.579, 23.038], [5.068, 3.332, 24.801], [3.772, 5.079, 24.427], [8.799, 6.366, 20.521], [9.034, 1.217, 18.816], [3.772, 1.579, 24.427], [9.22, 3.273, 18.239], [6.314, 6.806, 21.25], [10.273, 8.584, 22.838], [5.022, 5.085, 22.843], [8.932, -0.302, 20.918], [-0.181, 3.331, 24.793], [2.627, 3.331, 24.849], [3.67, 2.819, 20.539], [0.919, 3.288, 21.357], [10.097, 1.556, 20.709], [6.364, 3.315, 21.298], [6.437, -0.171, 23.327], [6.299, -0.222, 21.25], [9.049, 3.561, 20.423], [5.318, 4.982, 19.506], [2.628, -0.17, 24.849], [1.713, 4.092, 17.775], [10.272, 1.585, 22.836], [2.301, 8.58, 23.034], [7.644, 4.51, 18.488], [9.024, 5.08, 24.423], [6.436, 3.33, 23.326], [5.021, 1.585, 22.843], [5.842, 9.621, 16.193], [9.88, 8.666, 18.905], [2.626, 6.83, 24.848], [9.674, 8.186, 20.791], [2.3, 5.08, 23.036], [9.249, 0.482, 16.658], [2.156, 5.0, 19.679], [7.496, 10.087, 17.314], [0.478, 2.63, 13.646], [8.207, 6.972, 17.64], [6.259, 7.761, 15.822], [2.044, 7.671, 18.482], [9.056, 1.06, 14.522], [9.152, 6.866, 12.646], [8.012, 7.089, 14.354], [8.643, 5.354, 15.322], [8.804, 9.078, 14.969], [1.26, 0.472, 13.49], [5.5, 3.182, 17.197], [8.066, 10.059, 12.396], [3.816, 6.83, 14.692], [8.264, 2.441, 16.627], [9.344, 3.397, 15.004]]}, "run_times": ["melt and quench of 2 cells with the learned potential PET-MAD, 64 runs (162 atoms): 2,057 to 6,083 s each on 4 vCPUs (AMD EPYC, Intel Xeon).", "r²SCAN relaxation in VASP, 128 runs (162 atoms): 1,213 to 7,098 s each on 16 vCPUs (AMD EPYC, Intel Xeon).", "HSE06 single point in VASP, 4 runs (162 atoms): 1,849 to 2,240 s each on 16 vCPUs (AMD EPYC, Intel Xeon)."]}